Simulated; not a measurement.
{"formula": "LaPO4", "space_group": "P2_1/c", "property": "Seebeck coefficient against doping and temperature", "of": {"carriers": "electrons"}, "method": {"name": "Boltzmann equation at a constant relaxation time, on r²SCAN's bands with spin–orbit coupling", "program": "The DFT code and BoltzTraP2 26.3.1"}, "notes": ["BoltzTraP2 interpolated the bands from 76 k-points that symmetry leaves distinct, and misses further points near the edges by about 1 meV.", "Each mass is that of one parabolic band with as many electrons and the same conductivity or Seebeck coefficient.", "The values without an axis are for grains of all orientations side by side. In so low a symmetry the axes are the conductivity's principal ones, which are found anew at each doping and temperature.", "While one sign of carrier conducts, the coefficient depends on how the relaxation time changes with energy, and not on its length. The second set of values has scattering in proportion to the density of states, which in doped crystals missed measurements by more, nearly always falling short, and sometimes had the wrong sign.", "Doping only moves the Fermi level in the static crystal's bands, which is crude at 10²¹ per cm³. Phonon drag and polarons are left out, and whether the crystal can be so doped or so heated isn't calculated.", "The remaining notes are on the crystal's structure and ground state.", "The gap in r²SCAN is typically 20 to 30% too narrow, by our tests."], "caution": "Some of these results are doubtful; see the notes after them.", "structure": {"cell": {"a": 6.511, "b": 7.097, "c": 8.299, "beta": 126.42}, "sites": [["La", "4e", 0.1818, 0.16, 0.2826], ["P", "4e", 0.3078, 0.6638, 0.1953], ["O", "4e", 0.1173, 0.6693, 0.6195], ["O", "4e", 0.1958, 0.5078, 0.2506], ["O", "4e", 0.3293, 0.6075, 0.0264], ["O", "4e", 0.4186, 0.215, 0.1291]], "relaxed_in": "r²SCAN", "starting_structure": "a measured one from the Crystallography Open Database"}, "values": {"net_doping_per_cm3": [1e+18, 1e+19, 1e+20, 1e+21], "seebeck_coefficient_microvolt_per_K": {"300 K": [-837, -638, -440, -240], "600 K": [-893, -695, -496, -297], "900 K": [-928, -730, -531, -332]}, "seebeck_coefficient_with_scattering_by_density_of_states_microvolt_per_K": {"300 K": [-813, -615, -417, -218], "600 K": [-877, -678, -480, -281], "900 K": [-915, -716, -518, -319]}, "seebeck_coefficient_by_axis_microvolt_per_K": {"best conducting": {"300 K": [-834, -635, -437, -237], "600 K": [-886, -688, -489, -290], "900 K": [-919, -721, -522, -324]}, "second": {"300 K": [-841, -643, -444, -244], "600 K": [-894, -695, -497, -298], "900 K": [-929, -730, -532, -333]}, "third": {"300 K": [-837, -638, -440, -241], "600 K": [-903, -704, -506, -308], "900 K": [-939, -740, -542, -344]}}, "conductivity_over_relaxation_time_1e18_per_ohm_m_s": {"300 K": [0.0003, 0.003, 0.03, 0.28], "600 K": [0.00013, 0.0013, 0.013, 0.12], "900 K": [7.4e-05, 0.00074, 0.0074, 0.072]}, "conductivity_over_relaxation_time_by_axis_1e18_per_ohm_m_s": {"best conducting": {"300 K": [0.00037, 0.0037, 0.036, 0.34], "600 K": [0.00015, 0.0015, 0.015, 0.14], "900 K": [8.4e-05, 0.00084, 0.0084, 0.082]}, "second": {"300 K": [0.0003, 0.003, 0.03, 0.28], "600 K": [0.00013, 0.0013, 0.013, 0.12], "900 K": [7.6e-05, 0.00076, 0.0076, 0.074]}, "third": {"300 K": [0.00023, 0.0023, 0.023, 0.21], "600 K": [0.0001, 0.001, 0.01, 0.097], "900 K": [6.3e-05, 0.00063, 0.0062, 0.061]}}, "fermi_level_above_the_conduction_band_bottom_eV": {"300 K": [-0.22, -0.16, -0.1, -0.04], "600 K": [-0.48, -0.37, -0.25, -0.13], "900 K": [-0.77, -0.59, -0.41, -0.23]}, "conductivity_mass_in_electron_masses": {"300 K": [94, 94, 95, 100], "600 K": [220, 220, 230, 230], "900 K": [380, 380, 380, 390]}, "seebeck_mass_in_electron_masses": {"300 K": [14, 14, 14, 14], "600 K": [11, 11, 11, 11], "900 K": [9.6, 9.6, 9.6, 9.5]}, "highest_power_factor_over_relaxation_time_1e10_W_per_m_K2_s": {"300 K": 1.6, "600 K": 1.1, "900 K": 0.8}, "doping_at_that_power_factor_per_cm3": {"300 K": 1e+21, "600 K": 1e+21, "900 K": 1e+21}, "seebeck_coefficient_at_that_power_factor_microvolt_per_K": {"300 K": -240, "600 K": -297, "900 K": -332}, "gap_of_these_bands_eV": 5.34}, "ground_state": {"method": "r²SCAN", "program": "dft", "energy_above_hull_meV_per_atom": 0, "magnetic_order": "none"}, "notes_on_the_results": {"notes": ["The electrons are so heavy that they may hop rather than move in bands, which the calculation assumes.", "The bands have a gap of 5.34 eV, against a gap of 5.37 eV without spin–orbit coupling. r²SCAN puts empty f bands too low and filled ones too high, so these results would be unreliable if the narrow f bands of La lay near a band edge, which this calculation doesn't tell.", "Within 0.3 eV of their bottom, the conduction bands have minima at the zone-boundary point k = (0.5, 0, −0.5) (one valley), at the zone-boundary point k = (0.5, 0, −0.5) (one valley, 0.01 eV higher), at the zone-boundary point k = (0.5, 0, −0.5) (one valley, 0.06 eV higher), at the zone-boundary point k = (0, 0.5, 0.5) (one valley, 0.08 eV higher) and further off at other points. Here k is in the reciprocal axes of the conventional cell. Valleys with a barrier of under 15 meV between them count as one.", "The highest power factor is sought among the dopings of 10¹⁷ to 10²¹ per cm³ that give the coefficient the carriers' own sign, and leave the Fermi level within 0.5 eV of the gap. At 300, 600 and 900 K it is still rising at one of those limits.", "The remaining notes are on the crystal's structure and ground state.", "Only estimates put some other structures of this formula higher, so one may still be lower. They rest partly on a stored DFT result in the DFT code's r²SCAN, and partly on structures that a learned potential relaxed, and DFT didn't."], "on_the_method": {"known_error": "In our only tests with gaps over 1 eV in r²SCAN, on three oxides and TiCoSb, whose gaps reach 2.2 eV, it fell short of all 14 measured coefficients, typically by a third."}}, "run_times": {"this_property": ["r²SCAN+SOC single point with band energies, 2 runs (24 atoms, 36 k-points): 32 s (bands at 44 k-points) and 33 s (bands at 68 k-points) on 16 vCPUs.", "BoltzTraP2, band interpolation and Boltzmann transport (24 atoms, 38 bands, 76 irreducible k-points): 6 s on 4 vCPUs (AMD EPYC).", "BoltzTraP2, band interpolation and search for valleys (24 atoms, 38 bands, 76 irreducible k-points): 2 s on 4 vCPUs (Intel Xeon).", "Together these used 18 vCPU-minutes."]}}